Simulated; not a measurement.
{"formula": "Cs2KAg3As2", "space_group": "R-3m", "property": "electric field gradients and quadrupole couplings", "method": {"name": "r²SCAN+rVV10", "program": "dft", "known_error": "In our tests on 74 crystals, 83 quadrupole couplings of various elements lay typically 10% from the measured ones, and within 25% four times in five, though small ones can be far off."}, "notes": ["The gradients are for atoms at rest. Vzz is the tensor's principal value of largest size. A coupling is the size of eQVzz/h, for the isotope's tabulated quadrupole moment Q (Stone, IAEA, INDC(NDS)-0833, 2021).", "The remaining notes are on the crystal's structure and ground state.", "The gap in r²SCAN+rVV10 is typically 20 to 30% too narrow, by our tests."], "structure": {"cell": {"a": 6.313, "c": 21.737}, "sites": [["Cs", "6c", 0, 0, 0.4095], ["K", "3a", 0, 0, 0], ["Ag", "9d", 0.5, 0, 0.5], ["As", "6c", 0, 0, 0.2481]], "relaxed_in": "r²SCAN+rVV10", "starting_structure": "a calculated one, made by putting other elements into a structure from the Materials Project or the Crystallography Open Database and relaxing it with the learned potential PET-OMat"}, "values": {"sites": {"Cs": {"Vzz_1e21_V_per_m2": 4.77, "asymmetry": 0.0, "isotope": "133Cs", "quadrupole_coupling_size_MHz": 0.396, "highest_NQR_line_MHz": 0.085}, "K": {"Vzz_1e21_V_per_m2": -0.93, "asymmetry": 0.0, "isotope": "39K", "quadrupole_coupling_size_MHz": 1.36, "highest_NQR_line_MHz": 0.68}, "Ag": {"Vzz_1e21_V_per_m2": -20.4, "asymmetry": 0.22}, "As": {"Vzz_1e21_V_per_m2": 2.95, "asymmetry": 0.0, "Vzz_axis": "along c", "isotope": "75As", "quadrupole_coupling_size_MHz": 22.2, "highest_NQR_line_MHz": 11.1}}}, "ground_state": {"method": "r²SCAN+rVV10", "program": "dft", "energy_above_hull_meV_per_atom": 64, "magnetic_order": "none"}, "notes_on_the_results": {"notes": ["By Löwdin's projections, As's p orbital along the axis of Vzz holds 1.34 electrons, and the two across it 1.39 each on average. These counts move charge from anions to cations, so they compare only between sites with like neighbours, and to about 0.03 electron. In our tests an imbalance of under 0.2 electron followed the gradient poorly."]}, "run_times": {"this_property": ["r²SCAN+rVV10 single point with electric field gradients (8 atoms, 196 k-points): 24 s on 4 vCPUs (Intel Xeon).", "r²SCAN+rVV10 single point (8 atoms, 196 k-points): 21 s on 4 vCPUs (Intel Xeon).", "Together these used 3.0 vCPU-minutes."]}}